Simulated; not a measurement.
{"formula": "AcPuN2Br", "space_group": "P2_1/m", "property": "Bader charges", "method": {"name": "r²SCAN, with Bader's analysis of the density", "program": "our DFT code", "known_error": "In our tests on over 100 crystals, our DFT code's and VASP's mean charges of an element differed by 0.01 e in the median, and by about 0.3 e at most, in perchlorates, where our DFT code's match a calculation with all the electrons."}, "notes": ["Sites are numbered by element in the order of the structure's list, and are given only where an element's atoms differ by 0.05 e or more.", "A Bader charge is not an oxidation state: in a salt it's usually smaller, and in an alloy it also counts how the atoms share the space.", "Our own script averages the atoms' charges, and gives any maximum of the density on a bond between two like atoms of a non-metal or metalloid to those atoms.", "The values leave out spin–orbit coupling.", "The remaining notes are on the crystal's structure and ground state.", "A partly filled 5f shell has several states in r²SCAN, and a calculation can end in one that is up to 0.1 eV per atom above the lowest, with another gap and another ranking of the magnetic orders.", "r²SCAN puts the filled 5f levels of plutonium too high and the empty ones too low, so the real gap may be much wider than r²SCAN's, as it was by 1.5 to 2 eV in our tests of three dioxides.", "With spin–orbit coupling a gap in r²SCAN is usually too narrow, so it needn't be nearer the real one than the gap without.", "r²SCAN can choose the wrong magnetic order, or give one to a crystal that really has none."], "caution": "The crystal's structure or ground state is in some doubt; see the notes after the results.", "structure": {"cell": {"a": 7.606, "b": 4.279, "c": 8.014, "beta": 110.73}, "sites": [["Ac", "2e", 0.1717, 0.25, 0.4315], ["Pu", "2e", 0.1418, 0.25, 0.9297], ["N", "2e", 0.0002, 0.25, 0.6468], ["N", "2e", 0.9498, 0.25, 0.0817], ["Br", "2e", 0.5257, 0.25, 0.2624]], "relaxed_in": "r²SCAN", "starting_structure": "a calculated one from the Alexandria database"}, "values": {"mean_charges_e": {"Ac": 2.05, "Pu": 1.97, "N": -1.6, "Br": -0.81}, "charges_of_unlike_sites_e": {"N1": -1.71, "N2": -1.5}, "mean_basin_volumes_Å3": {"Ac": 25.3, "Pu": 21.6, "N": 16.6, "Br": 41.9}}, "ground_state": {"method": "r²SCAN", "program": "our DFT code", "energy_above_hull_meV_per_atom": 9, "magnetic_order": "antiferromagnetic", "kind_of_order_is_decided_in_this_method": false}, "notes_on_the_results": {"notes": ["The remaining notes are on the crystal's structure and ground state.", "The ground state's moments on plutonium are the spins alone, without the orbital moments that spin–orbit coupling brings. The real moments on plutonium, and their order, may be quite different, or they may vanish.", "The magnetic order is undecided, since the lowest states are too close to rank with confidence."]}, "run_times": {"this_property": ["Our DFT code, r²SCAN single point with Bader charges (20 atoms, 100 k-points, spin-polarised): 54 s on 16 vCPUs (Intel Xeon)."]}}